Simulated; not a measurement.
{"formula": "MoSe2Cl12", "space_group": "Fdd2", "property": "electric field gradients and quadrupole couplings", "method": {"name": "r²SCAN+U+rVV10 (U = 2.7 eV on Mo)", "program": "dft", "known_error": "In our tests on 74 crystals, none a known magnet or with a U, 83 quadrupole couplings lay typically 10% from the measured ones, but small ones can be far off, and in four salts with nearly degenerate d orbitals Fe's Mössbauer splittings were mostly 1.6 to 3 times too large."}, "notes": ["The gradients are for atoms at rest. Vzz is the tensor's principal value of largest size. A coupling is the size of eQVzz/h, for the isotope's tabulated quadrupole moment Q (Stone, IAEA, INDC(NDS)-0833, 2021). A site's number counts its element's sites in the structure's order.", "The gradients are those of the magnetic state, whose order, uneven filling of the orbitals or slight distortion can give a site a gradient or an asymmetry that the structure's symmetry forbids. Where it makes a site's atoms differ, the largest is given. An NQR line leaves out the hyperfine field of that order, which would split it.", "The remaining notes are on the crystal's structure and ground state.", "r²SCAN+U+rVV10 can choose the wrong magnetic order, or give one to a crystal that really has none."], "caution": "The crystal's structure or ground state is in some doubt; see the notes after the results.", "values": {"sites": {"Mo": {"Vzz_1e21_V_per_m2": -13.3, "asymmetry": 0.05, "isotope": "95Mo", "quadrupole_coupling_size_MHz": 7.07, "highest_NQR_line_MHz": 2.12}, "Se": {"Vzz_1e21_V_per_m2": -15.0, "asymmetry": 0.12}, "Cl1": {"Vzz_1e21_V_per_m2": 35.3, "asymmetry": 0.04, "Vzz_axis": "towards a neighbouring Se", "isotope": "35Cl", "quadrupole_coupling_size_MHz": 69.8, "highest_NQR_line_MHz": 34.9}, "Cl2": {"Vzz_1e21_V_per_m2": 32.2, "asymmetry": 0.03, "Vzz_axis": "towards a neighbouring Se", "isotope": "35Cl", "quadrupole_coupling_size_MHz": 63.6, "highest_NQR_line_MHz": 31.8}, "Cl3": {"Vzz_1e21_V_per_m2": -12.4, "asymmetry": 0.63, "Vzz_axis": "at 90° to its shortest bond (to Mo)", "isotope": "35Cl", "quadrupole_coupling_size_MHz": 24.4, "highest_NQR_line_MHz": 13.0}, "Cl4": {"Vzz_1e21_V_per_m2": 9.27, "asymmetry": 0.59, "Vzz_axis": "towards a neighbouring Mo", "isotope": "35Cl", "quadrupole_coupling_size_MHz": 18.3, "highest_NQR_line_MHz": 9.66}, "Cl5": {"Vzz_1e21_V_per_m2": 34.9, "asymmetry": 0.01, "Vzz_axis": "towards a neighbouring Se", "isotope": "35Cl", "quadrupole_coupling_size_MHz": 69.0, "highest_NQR_line_MHz": 34.5}, "Cl6": {"Vzz_1e21_V_per_m2": 11.4, "asymmetry": 0.37, "Vzz_axis": "at 13° to its shortest bond (to Mo)", "isotope": "35Cl", "quadrupole_coupling_size_MHz": 22.6, "highest_NQR_line_MHz": 11.6}}}, "structure": {"cell": {"a": 11.507, "b": 12.526, "c": 21.282}, "sites": [["Mo", "8a", 0, 0, 0], ["Se", "16b", 0.0086, 0.2208, 0.5817], ["Cl", "16b", 0.1162, 0.1652, 0.5038], ["Cl", "16b", 0.1206, 0.1595, 0.6577], ["Cl", "16b", 0.1191, 0.1609, 0.9997], ["Cl", "16b", 0.1199, 0.4248, 0.5801], ["Cl", "16b", 0.12, 0.4059, 0.079], ["Cl", "16b", 0.1207, 0.4196, 0.4231]], "relaxed_in": "r²SCAN+U+rVV10 (U = 2.7 eV on Mo)", "starting_structure": "a measured one from the Crystallography Open Database"}, "ground_state": {"method": "r²SCAN+U+rVV10", "program": "dft", "energy_above_hull_meV_per_atom": 0, "magnetic_order": "ferromagnetic", "kind_of_order_is_decided_in_this_method": false}, "notes_on_the_results": {"notes": ["By Löwdin's projections, Cl1's p orbital along the axis of Vzz holds 1.32 electrons, and the two across it 1.93 each on average; Cl2's p orbital along the axis of Vzz holds 1.36 electrons, and the two across it 1.93 each on average; Cl5's p orbital along the axis of Vzz holds 1.32 electrons, and the two across it 1.92 each on average. These counts move charge from anions to cations, so they compare only between sites with like neighbours, and to about 0.03 electron. In our tests such counts followed large changes of a gradient, but not always those of about 10%.", "The remaining notes are on the crystal's structure and ground state.", "The magnetic order is undecided, since the lowest states are too close to rank with confidence.", "The electrons with a U may settle in several states, and this is the lowest that a search found in this cell.", "The gap in r²SCAN+U+rVV10 may be too narrow, but a U on Mo or W can also open a gap in a crystal that is really a metal."]}, "run_times": {"this_property": ["r²SCAN+U+rVV10 single point with electric field gradients (30 atoms, 72 k-points, spin-polarised): 63 s on 16 vCPUs (AMD EPYC).", "r²SCAN+U+rVV10 single point (30 atoms, 72 k-points, spin-polarised): 1.8 min on 16 vCPUs (AMD EPYC).", "Together these used 46 vCPU-minutes."]}}